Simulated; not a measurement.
{"formula": "CaY4Se5", "space_group": "I4/m", "property": "band gap", "method": {"name": "HSE06, without phonons or spin–orbit coupling", "program": "dft", "known_error": "In our tests HSE06 closed several narrow gaps, of up to 0.3 eV, and an optical one of 0.75 eV. A zero can also be false where the real crystal has a lower symmetry."}, "notes": ["The calculation keeps the crystal's symmetry, so it could miss a gap that needs orbitals or charges to order, or atoms to pair."], "values": {"band_gap_eV": 0.0}, "structure": {"cell": {"a": 9.146, "c": 5.774}, "sites": [["Ca", "2a", 0, 0, 0], ["Y", "8h", 0.1998, 0.3984, 0], ["Se", "2b", 0, 0, 0.5], ["Se", "8h", 0.0989, 0.6996, 0]], "relaxed_in": "r²SCAN", "starting_structure": "a calculated one from the Alexandria database"}, "ground_state": {"method": "r²SCAN", "program": "dft", "energy_above_hull_meV_per_atom": 12, "band_gap_eV": 0.0, "magnetic_order": "none"}, "notes_on_the_results": {"notes": ["The remaining notes are on the crystal's structure and ground state.", "Another structure of this formula, one built by analogy with a form of SmY₄Se₅, in space group R-3m, lies 9 meV per atom below the crystal."]}, "run_times": {"this_property": ["HSE06 single point with band energies (10 atoms, 81 k-points, bands at 7 k-points): 25 s on 16 vCPUs (AMD EPYC)."]}}